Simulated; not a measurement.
{"formula": "RbScF4", "space_group": "Cmcm", "property": "relaxed structure and formation energy", "method": {"name": "r²SCAN", "program": "dft", "known_error": "On oxides and halides in our tests, it missed measured formation enthalpies by 0.07 eV per atom and volumes by 1% on average. Its competing phases and elements may have used any of our builds. Put on one zero, their energies agreed within 0.13 meV per atom in nine of ten, but about one magnetic run in fifty ended in another state."}, "notes": ["A learned potential took the relaxation's first steps, and DFT finished it. No distortion of lower symmetry was looked for, except any that an order of spins or orbitals brings, so the crystal may be unstable against one.", "The hull is built from a list of measured and predicted phases of these elements, in the same method. Most of those were relaxed by a learned potential and then loosely by DFT, which in a few left the potential's cell as it was.", "In our tests the cohesive energies of 22 transition metals missed by 0.4 eV per atom on average, and a compound carries its elements' errors in proportion.", "A label such as F1 counts that element's sites, in the structure's order.", "The formation energy is relative to bcc Rb, hcp Sc (ferromagnetic in r²SCAN, unlike the real metal; the moments lower that metal by about 40 meV per Sc atom) and F₂ molecules.", "The relaxed crystal is itself among the listed phases, one from the Materials Project.", "The gap of a halide in r²SCAN is typically 25 to 35% too narrow, by our tests."], "structure": {"cell": {"a": 4.096, "b": 12.988, "c": 7.993}, "sites": [["Rb", "4c", 0, 0.2692, 0.25], ["Sc", "4a", 0, 0, 0], ["F", "4b", 0, 0.5, 0], ["F", "4c", 0, 0.0345, 0.25], ["F", "8f", 0, 0.1487, 0.5488]], "relaxed_in": "r²SCAN", "before_relaxation": {"source": "a calculated one from the Materials Project", "space_group": "Cmcm", "cell": {"a": 4.103, "b": 12.937, "c": 8.013}, "sites": [["Rb", "4c", 0, 0.2695, 0.25], ["Sc", "4a", 0, 0, 0], ["F", "4b", 0, 0.5, 0], ["F", "4c", 0, 0.0343, 0.25], ["F", "8f", 0, 0.15, 0.5485]]}}, "values": {"formation_energy_eV_per_atom": -3.893, "energy_above_hull_meV_per_atom": 8, "cohesive_energy_eV_per_atom": 5.27, "band_gap_eV": 6.76, "gap_is_direct": false, "least_direct_gap_eV": 6.81, "density_g_per_cm3": 3.22, "volume_Å3_per_atom": 17.72, "magnetic_order": "none", "dimensions_of_bonding": 3, "is_polar": false, "nearest_neighbours_Å": {"Sc–F": 1.97, "Rb–F": 2.81}, "neighbours": {"Rb": "7 F (4 at 2.81, 2 at 2.86 and 1 at 3.05 Å) [2 more F at 3.60 Å]", "Sc": "6 F (2 at 1.97 and 4 at 2.05 Å) [ScF₆ octahedron]", "F1": "2 Sc at 2.05 Å (180° apart)", "F2": "2 Sc at 2.05 Å (155° apart) and 1 Rb at 3.05 Å", "F3": "1 Sc at 1.97 Å and 3 Rb (2 at 2.81 and 1 at 2.86 Å)"}, "shortest_distances_of_other_pairs_Å": {"Sc–Sc": 4.0}, "lowest_mixture_of_other_formulas": [{"formula": "RbSc2F7", "space_group": "Cmmm", "share_of_atoms": 0.556, "formation_energy_eV_per_atom": -4.064, "structure_is_by_analogy": true}, {"formula": "Rb2ScF5", "space_group": "C2/m", "share_of_atoms": 0.444, "formation_energy_eV_per_atom": -3.697, "structure_is_by_analogy": true}], "energy_above_that_mixture_meV_per_atom": 8}, "notes_on_the_results": {"notes": ["Through its 6 F, Sc shares corners with 4 Sc (Sc–F–Sc 155 to 180°). That count leaves out Rb.", "Another structure of this formula, one built by analogy in space group C2/m, lies 3 meV per atom above the crystal, which counts as a tie, and has nearly the same volume.", "No moments survive from a start with parallel spins.", "The band gap is indirect, from a point near k = (0.5, 0, 0) to the zone-boundary point k = (0, 1, 0). The least direct gap lies at Γ. Here k is in the reciprocal axes of the conventional cell."]}, "run_times": {"relaxation_and_ground_state": ["The learned potential PET-MAD, first guess at the structure, which DFT may not use (12 atoms): 10 s on 4 vCPUs (AMD EPYC).", "r²SCAN single point, 2 runs (12 atoms): 12 s (225 k-points) and 17 s (48 k-points, spin-polarised) on 4 vCPUs (Intel Xeon Platinum 8488C).", "r²SCAN relaxation (12 atoms, 48 k-points, 5 steps): 14 s on 4 vCPUs (Intel Xeon 6975P-C).", "r²SCAN single point with band energies, 3 runs (12 atoms, 48 k-points): from 6 s (bands at 19 k-points) to 14 s (bands at 73 k-points) on 4 vCPUs, summing to 33 s.", "Together these used 5.7 vCPU-minutes."]}}